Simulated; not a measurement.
{"formula": "Sr2PbSnSe4", "space_group": "P2/m", "property": "refractive index and optical absorption", "method": {"name": "r²SCAN+rVV10 by independent particles, moved to HSE06's gap, without excitons, local fields, phonons or spin–orbit coupling", "program": "dft", "known_error": "In our tests on 54 crystals with direct gaps over 1.2 eV, it missed the refractive index measured below the gap by 3% on average, while Abbe numbers were about a quarter too high, and absorption near the edge was often only half the measured."}, "notes": ["If p, d or f levels of Pb form a band edge, spin–orbit coupling mixes them, which can brighten a weak or forbidden transition, though not one that parity forbids, and can shrink the spread between polarisations.", "The onsets share the error of HSE06's gap. In our tests on 56 compounds of Tl, Pb or Bi, HSE06 without spin–orbit coupling missed the measured gap by 0.5 eV on average, and was usually too wide.", "Coordinates of k are in the reciprocal axes of the conventional cell.", "The remaining notes are on the crystal's structure and ground state.", "Without spin–orbit coupling, the gap in r²SCAN+rVV10 of a compound of Pb, Bi or Po can be far wider than the real one, as it is in PbTe and Bi₂Te₃.", "With spin–orbit coupling a gap in r²SCAN+rVV10 is usually too narrow, so it needn't be nearer the real one than the gap without."], "caution": "Some of these results are doubtful; see the notes after them.", "values": {"refractive_index_at_long_wavelengths": 2.83, "electronic_permittivity": 7.99, "refractive_index_at_589_nm": 3.19, "refractive_index_at_589_nm_by_polarisation": {"perpendicular to the ab plane": 3.13, "along a": 3.22, "along b": 3.22}, "birefringence_at_long_wavelengths": 0.047, "birefringence_at_589_nm": 0.091, "abbe_number": null, "onset_of_direct_absorption_at_1_per_μm_eV": 2.22, "onset_above_band_gap_eV": 0.46, "onset_of_direct_absorption_at_10_per_μm_eV": 2.96, "direct_absorption_at_589_nm_per_μm": 0.68, "efficiency_of_an_ideal_solar_cell_0.5_μm_thick_by_direct_absorption_percent": 17.3}, "structure": {"cell": {"a": 7.553, "b": 4.362, "c": 7.586, "beta": 109.39}, "sites": [["Sr", "1a", 0, 0, 0], ["Sr", "1e", 0.5, 0.5, 0], ["Pb", "1f", 0, 0.5, 0.5], ["Sn", "1g", 0.5, 0, 0.5], ["Se", "2m", 0.2522, 0, 0.7483], ["Se", "2n", 0.2539, 0.5, 0.2535]], "relaxed_in": "r²SCAN+rVV10", "starting_structure": "a calculated one from the Alexandria database"}, "ground_state": {"method": "r²SCAN+rVV10", "program": "dft", "energy_above_hull_meV_per_atom": 50, "magnetic_order": "none"}, "notes_on_the_results": {"notes": ["Every transition is moved up by 0.27 eV, which makes the least direct gap 1.77 eV, as in HSE06. That is also its band gap.", "The transition across r²SCAN+rVV10's least direct gap, at the zone-boundary point k = (0, 0, 0.5), is weak: its Kane energy 2|p|²/m is 0.84 eV, as a mean over polarisations. The first transition at that point whose mean Kane energy is 1 eV or more lies 1.16 eV higher.", "Direct absorption that is under 1 per μm, but can still matter in a thick piece, begins at the least direct gap of 1.77 eV.", "Some polarisation reaches 1 per μm at 1.92 eV, and at 2.35 eV all of them do, a spread of 0.43 eV. The first polarisation lies perpendicular to the ab plane and the last along a, 90° apart.", "Up to 9 eV, the mean ε₂, smoothed by 0.1 eV, has a peak of 19 at 4.5 eV.", "Light of 589 nm lies above the direct gap, so the index there is the real part of a complex one, which we haven't tested and which can change fast with the wavelength. The mean index rises by 0.3738 from 656 to 486 nm, for an Abbe number of 5.9, which doesn't count, since the crystal absorbs at or near those wavelengths.", "Sunlight (AM1.5G) offers 20.6 mA/cm² above the band gap of 1.77 eV, of which a film 500 nm thick on a mirror, with no reflection at its front, absorbs 12.9. With only the radiative loss of a perfect absorber with that gap, a film's efficiency would be 17.3%.", "Spin–orbit coupling, which is left out, narrows the least direct gap by 0.24 eV, and may move the onsets by as much. The absorption at 589 nm could then be much stronger."]}, "run_times": {"this_property": ["HSE06 single point with band energies (8 atoms, 54 k-points, bands at 5 k-points): 35 s on 16 vCPUs (Intel Xeon).", "r²SCAN+rVV10 single point with independent-particle optics (8 atoms, 80 k-points, 108 bands, k·p interpolation between the k-points): 2.0 min on 4 vCPUs (Intel Xeon).", "r²SCAN+rVV10 single point with independent-particle optics (8 atoms, 80 k-points, 1 k-point for the optics, 24 empty bands): 44 s on 4 vCPUs (Intel Xeon).", "Together these used 20 vCPU-minutes."]}}